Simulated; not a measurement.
{"formula": "Cs2YPaS4", "space_group": "P2/m", "property": "orbital make-up of the electronic states", "method": {"name": "r²SCAN+rVV10, with Löwdin's projections of the states", "program": "our DFT code", "known_error": "In our tests on 61 crystals, our DFT code and VASP agreed within 0.05 eV on a centre and 1 point on a share nine times in ten, but another choice of orbitals often changes a share by 10 to 60% of itself, and typically moves a centre by 0.1 eV, or by 0.3 for an early metal's d and 0.7 for a metal's p."}, "notes": ["Our DFT code projects the states on free atoms' orbitals, made orthogonal by Löwdin's method, and our own script averages over energy, so counts and shares are approximate.", "A shell's centre is the mean energy of the middle 80% of its filled states, over all its element's atoms, and its marks are the means around their 10% and 90% points. Its count includes its share of the bonds, so a formally empty shell has one too.", "Energies are from the Fermi level, and states are counted down to −12 eV, or −17 for Cs 5p, Y 4d, Pa 6d and S 3p. A shell may have gaps between its marks, so its centre is a mean and needn't be a level. Weight in a distant band can pull a mark far out, and the centre too.", "In reality the 5f states of Pa are much changed by spin–orbit coupling and by correlation, which are left out, so their figures are only a rough guide.", "Densities of states are of both spins, and are converged to about 5%, except beside narrow peaks and in dips. Those at the Fermi level are averaged over about 0.1 eV, so beside a steep edge they take in its tail.", "The empty d shell of Cs isn't projected on, though those of Ca, Sr and Ba are. So the other atoms' figures take in part of that weight, and can read up to about a fifth higher than they would beside one of those three.", "The rest of the states lies in shells that aren't named, such as most elements' outer s, or in no orbital, as between the atoms. Most metals' empty p shells aren't projected on, so their neighbours' counts and shares take in part of that weight.", "The d shells of Y and Pa are wide enough to take in part of the neighbours' states, so their weight in the filled states and at the Fermi level can be too high.", "These states are calculated without spin–orbit coupling, which would split Cs 5p.", "The remaining notes are on the crystal's structure and ground state.", "Few compounds of Pa have been made, so a missing competing phase is likelier than usual.", "A partly filled 5f shell has several states in r²SCAN, and a calculation can end in one that is up to 0.1 eV per atom above the lowest, with another gap and another ranking of the magnetic orders.", "r²SCAN puts the filled 5f levels of protactinium too high and the empty ones too low, which can close a gap.", "r²SCAN+rVV10 can give a metal moments that are too large, or that the real one lacks, and can choose the wrong order."], "caution": "The crystal's structure or ground state is in some doubt; see the notes after the results.", "values": {"filled_shells": {"Cs 5p": {"electrons_per_atom": 5.9, "centre_eV": -10.5, "lower_mark_eV": -11.1, "upper_mark_eV": -10.1}, "Y 4d": {"electrons_per_atom": 1.8, "centre_eV": null, "lower_mark_eV": null, "upper_mark_eV": -2.0}, "Pa 6d": {"electrons_per_atom": 2.5, "centre_eV": null, "lower_mark_eV": null, "upper_mark_eV": -1.1}, "Pa 5f": {"electrons_per_atom": 1.8, "centre_eV": -1.17, "lower_mark_eV": -3.9, "upper_mark_eV": -0.1}, "S 3p": {"electrons_per_atom": 4.8, "centre_eV": -4.13, "lower_mark_eV": -5.2, "upper_mark_eV": -3.3}}, "states_at_the_fermi_level_per_eV_per_atom": 0.52, "mean_states_per_eV_per_atom_in_ranges_from_the_fermi_level": {"−1.5 to 0 eV": 0.16, "−0.3 to 0 eV": 0.55, "0 to 0.3 eV": 0.35, "0 to 1.5 eV": 0.96}, "shares_at_the_fermi_level_percent": {"Pa 5f": 58, "Pa 6d": 20, "Y 4d": 8, "S 3p": 4, "the rest": 10}, "states_at_the_fermi_level_per_eV_per_atom_of_its_element": {"Y 4d": 0.34, "Pa 6d": 0.83, "Pa 5f": 2.44, "S 3p": 0.042}}, "structure": {"cell": {"a": 7.083, "b": 4.056, "c": 8.394, "beta": 106.15}, "sites": [["Cs", "1a", 0, 0, 0], ["Cs", "1e", 0.5, 0.5, 0], ["Y", "1f", 0, 0.5, 0.5], ["Pa", "1g", 0.5, 0, 0.5], ["S", "2m", 0.2265, 0, 0.6845], ["S", "2n", 0.2683, 0.5, 0.3134]], "relaxed_in": "r²SCAN+rVV10", "starting_structure": "a calculated one from the Alexandria database"}, "ground_state": {"method": "r²SCAN+rVV10", "program": "our DFT code", "energy_above_hull_meV_per_atom": 30, "magnetic_order": "antiferromagnetic"}, "notes_on_the_results": {"notes": ["Part of Y 4d lies far down, among the s bands, which pull its lower mark down to −13.0 eV, and can pull its centre too, which comes out at −5.08 eV, so neither is given as a value.", "Part of Pa 6d lies far down, among the s bands, which pull its lower mark down to −14.0 eV, and can pull its centre too, which comes out at −5.47 eV, so neither is given as a value.", "Within 1.5 eV of the Fermi level the density of states, per eV and atom and averaged over about 0.1 eV, is highest (1.99) at the upper end of that range. Unaveraged, it is under 0.002, as in a gap or a very light band, from about −3.02 to −0.52 eV.", "The remaining notes are on the crystal's structure and ground state.", "The ground state's moments on protactinium are the spins alone, without the orbital moments that spin–orbit coupling brings. The real moments on protactinium, and their order, may be quite different, or they may vanish."]}, "run_times": {"this_property": ["Our DFT code, r²SCAN+rVV10 single point with density of states (16 atoms, 135 k-points, 640-point k-mesh for the density of states, spin-polarised): 6.4 min on 16 vCPUs (Intel Xeon)."]}}